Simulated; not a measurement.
{"material": "LiB", "structure_type": "space group P6_3/mmc", "space_group": "P6_3/mmc (194)", "method": "Plane-wave PAW DFT, on a perfect, fully ordered crystal. r²SCAN, PBEsol and RPBE each relaxed it at 0 K within its space group, and searched its primitive cell for a lower electronic or magnetic state. Each keeps its own lattice. The main method is r²SCAN, whose lattice and moments any further method takes, with no such search. Spin–orbit coupling is left out unless it's named. The linearised Boltzmann equation was solved with harmonic phonons and their couplings from density-functional perturbation theory. It leaves out thermal expansion, anharmonicity, defects, and scattering by other electrons or by spins. A mean resistivity is that of the mean conductivity. A mean free path is the Fermi surface's ρλ over the resistivity, unless it's weighted by the current.", "lab_check": "This method missed its lab check. At room temperature the main method differed from the measured phonon-limited resistivities of 10 compounds by a factor of 1.6 on average (7 too low). Studies of one compound can differ by 70%. It differed from 16 less certain values, most of which include defects' resistance, by a factor of 1.9 on average (15 too low).", "conventional_cell_by_method": {"r²SCAN": {"a_A": 4.0231, "c_A": 3.0998}, "PBEsol": {"a_A": 3.9874, "c_A": 3.1062}, "RPBE": {"a_A": 4.0674, "c_A": 3.1292}}, "primitive_cell_in_r²SCAN": {"vectors_A": [[4.0231, 0.0, 0.0], [-2.0115, 3.4841, 0.0], [0.0, 0.0, 3.0998]], "fractional_sites": [["Li", 0.3333, 0.6667, 0.25], ["Li", 0.6667, 0.3333, 0.75], ["B", 0.0, 0.0, 0.25], ["B", 0.0, 0.0, 0.75]]}, "doubts": ["Some of these results are doubtful; see the notes after them."], "no_result_at_295_K": {"r²SCAN": "Its harmonic phonons have imaginary modes, of up to 12i meV, beside which the resistivity has no converged value. With any such modes left out, the bulk's mean came to 13.2 µΩ cm at 295 K, which may be far off.", "PBEsol": "Its harmonic phonons have imaginary modes, of up to 13i meV, beside which the resistivity has no converged value. With any such modes left out, the bulk's mean came to 14.9 µΩ cm at 295 K, which may be far off.", "RPBE": "Its harmonic phonons have imaginary modes, of up to 12i meV, beside which the resistivity has no converged value. With any such modes left out, the bulk's mean came to 14.9 µΩ cm at 295 K, which may be far off."}, "no_result_at_373_K": {"r²SCAN": "Its harmonic phonons have imaginary modes, of up to 12i meV, beside which the resistivity has no converged value. With any such modes left out, the bulk's mean came to 17.1 µΩ cm at 373 K, which may be far off.", "PBEsol": "Its harmonic phonons have imaginary modes, of up to 13i meV, beside which the resistivity has no converged value. With any such modes left out, the bulk's mean came to 19.2 µΩ cm at 373 K, which may be far off.", "RPBE": "Its harmonic phonons have imaginary modes, of up to 12i meV, beside which the resistivity has no converged value. With any such modes left out, the bulk's mean came to 19.2 µΩ cm at 373 K, which may be far off."}, "no_result_at_673_K": {"r²SCAN": "Its harmonic phonons have imaginary modes, of up to 12i meV, beside which the resistivity has no converged value. With any such modes left out, the bulk's mean came to 31.3 µΩ cm at 673 K, which may be far off.", "PBEsol": "Its harmonic phonons have imaginary modes, of up to 13i meV, beside which the resistivity has no converged value. With any such modes left out, the bulk's mean came to 34.2 µΩ cm at 673 K, which may be far off.", "RPBE": "Its harmonic phonons have imaginary modes, of up to 12i meV, beside which the resistivity has no converged value. With any such modes left out, the bulk's mean came to 34.6 µΩ cm at 673 K, which may be far off."}, "notes_on_the_results": {"doubts": ["Its lattice has imaginary harmonic phonons at 295 K in r²SCAN, PBEsol and RPBE, of up to 13i meV. Whether the real crystal keeps this structure wasn't calculated."]}, "run_times": ["r²SCAN relaxation of the crystal, with a search for lower electronic states, in the DFT code (4 atoms): 19 s on 32 vCPUs (AMD EPYC 9755).", "PBEsol relaxation of the crystal, with a search for lower electronic states, in the DFT code (4 atoms): 17 s on 32 vCPUs (AMD EPYC).", "RPBE relaxation of the crystal, with a search for lower electronic states, in the DFT code (4 atoms): 23 s on 32 vCPUs (AMD EPYC 9755).", "r²SCAN phonons and phonon-limited resistivity, in the DFT code, 2 runs (4 atoms): 1,937 to 4,906 s each on 32 vCPUs (AMD EPYC, Intel Xeon).", "PBEsol phonons and phonon-limited resistivity, in the DFT code, 2 runs (4 atoms): 664 to 2,108 s each on 32 vCPUs (AMD EPYC, Intel Xeon).", "RPBE phonons and phonon-limited resistivity, in the DFT code, 2 runs (4 atoms): 2,378 to 5,244 s each on 32 vCPUs (AMD EPYC 9755, Intel Xeon).", "r²SCAN phonons and phonon-limited resistivity, in the DFT code (4 atoms): 198 s on one H100."]}